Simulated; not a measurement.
{"formula": "CaAg2CrF8", "space_group": "P2/m", "property": "band gap and magnetic moments under pressure", "method": {"name": "r²SCAN+U (U = 1 eV on Cr), from cells of slightly less and more volume with the shape and atoms relaxed, at 0 K", "program": "dft", "known_error": "In our tests of r²SCAN on nine mostly stiff crystals without moments, the gap's dE/d ln V was on average 1.0 eV from the measured one and its dE/dP 7 meV per GPa, though a soft crystal's error per GPa can be many times that, and those tests say nothing of a magnet's slopes."}, "notes": ["The remaining notes are on the crystal's structure and ground state.", "r²SCAN+U can choose the wrong magnetic order, or give one to a crystal that really has none."], "caution": "Some of these results are doubtful; see the notes after them.", "structure": {"cell": {"a": 4.779, "b": 6.753, "c": 5.305, "beta": 94.91}, "sites": [["Ag", "2i", 0, 0.2631, 0], ["Ca", "1g", 0.5, 0, 0.5], ["Cr", "1h", 0.5, 0.5, 0.5], ["F", "2m", 0.1119, 0, 0.237], ["F", "2n", 0.1605, 0.5, 0.2813], ["F", "4o", 0.3743, 0.2868, 0.7013]], "relaxed_in": "r²SCAN+U (U = 1 eV on Cr)", "starting_structure": "a calculated one from the Alexandria database"}, "values": {"gap_slope_with_pressure_meV_per_GPa": -16.1, "gap_slope_with_log_volume_eV": 0.3, "least_direct_gap_slope_with_log_volume_eV": 0.59, "log_moment_slope_with_log_volume": 0.05, "hydrostatic_bulk_modulus_GPa": 18.4}, "ground_state": {"method": "r²SCAN+U", "program": "dft", "energy_above_hull_meV_per_atom": 48, "band_gap_eV": 0.09, "magnetic_order": "ferrimagnetic", "kind_of_order_is_decided_in_this_method": false}, "notes_on_the_results": {"notes": ["With 1% less and more volume (steps of 0.01 in ln V), and the shape and atoms relaxed, in the same magnetic order, the pressure changes by +0.18 and −0.18 GPa, which is a bulk modulus of 18.4 GPa. Each 1% of volume changes a by 1.28%, b by −0.08% and c by −0.24%, and the angles too.", "The r²SCAN+U gap changes by −5 meV when squeezed and by +1 meV when stretched, so dE/d ln V is 0.30 eV and dE/dP is −16.1 meV per GPa. The two sides differ, so that slope is rough.", "The least direct gap changes by −7 meV when squeezed and by +5 meV when stretched, so its dE/d ln V is 0.59 eV and its dE/dP is −32.3 meV per GPa.", "The integral of the spin density's size, which is 0.34 μB per atom, changes by −0.05% when squeezed and by +0.05% when stretched, so d ln m/d ln V is 0.05. The net moment doesn't change.", "A slope of under 1 eV in the volume is within the method's error, so even its sign is unsure.", "The remaining notes are on the crystal's structure and ground state.", "The magnetic order is undecided, since the lowest states are too close to rank with confidence.", "The gap depends on the order: in r²SCAN+U and on the same k-points, another state, with opposed spins and no net moment, has a gap that is 0.10 eV wider.", "The crystal has moments on Ag, which has no U, and in our tests on such compounds so narrow a gap in r²SCAN+U was typically a seventh of HSE06's."]}, "run_times": {"this_property": ["r²SCAN+U relaxation in a fixed cell, 9 runs (12 atoms, 224 k-points, spin-polarised): from 17 s (1 step) to 41 s (5 steps) on 16 vCPUs (AMD EPYC), summing to 4.2 min.", "r²SCAN+U single point with band energies, 3 runs (12 atoms, 224 k-points, bands at 401 k-points, spin-polarised): 23 to 35 s each on 16 vCPUs (AMD EPYC), summing to 89 s.", "Together these used 91 vCPU-minutes."]}}